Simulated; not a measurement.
{"formula": "Hf3C2P", "space_group": "P6_3/mmc", "property": "orbital make-up of the electronic states", "method": {"name": "r²SCAN, with Löwdin's projections of the states", "program": "our DFT code", "known_error": "In our tests on 61 crystals, our DFT code and VASP agreed within 0.05 eV on a centre and 1 point on a share nine times in ten, but another choice of orbitals often changes a share by 10 to 60% of itself, and typically moves a centre by 0.1 eV, or by 0.3 for an early metal's d and 0.7 for a metal's p."}, "notes": ["Our DFT code projects the states on free atoms' orbitals, made orthogonal by Löwdin's method, and our own script averages over energy, so counts and shares are approximate.", "A shell's centre is the mean energy of the middle 80% of its filled states, over all its element's atoms, and its marks are the means around their 10% and 90% points. Its count includes its share of the bonds, so a formally empty shell has one too.", "Energies are from the Fermi level, and states are counted down to −17 eV. A shell may have gaps between its marks, so its centre is a mean and needn't be a level. Weight in a distant band can pull a mark far out, and the centre too.", "Densities of states are of both spins, and are converged to about 5%, except beside narrow peaks and in dips. Those at the Fermi level are averaged over about 0.1 eV, so beside a steep edge they take in its tail.", "The rest of the states lies in shells that aren't named, such as most elements' outer s, or in no orbital, as between the atoms. Most metals' empty p shells aren't projected on, so their neighbours' counts and shares take in part of that weight.", "These states are calculated without spin–orbit coupling, which would split Hf 5d."], "values": {"filled_shells": {"Hf 5d": {"electrons_per_atom": 2.9, "centre_eV": null, "lower_mark_eV": null, "upper_mark_eV": -1.2}, "C 2p": {"electrons_per_atom": 3.4, "centre_eV": -3.32, "lower_mark_eV": -5.2, "upper_mark_eV": -2.1}, "P 3p": {"electrons_per_atom": 3.8, "centre_eV": -3.37, "lower_mark_eV": -5.6, "upper_mark_eV": -1.1}}, "states_at_the_fermi_level_per_eV_per_atom": 0.22, "mean_states_per_eV_per_atom_in_ranges_from_the_fermi_level": {"−1.5 to 0 eV": 0.21, "−0.3 to 0 eV": 0.22, "0 to 0.3 eV": 0.25, "0 to 1.5 eV": 0.25}, "shares_at_the_fermi_level_percent": {"Hf 5d": 73, "C 2p": 12, "P 3p": 11, "the rest": 4}, "states_at_the_fermi_level_per_eV_per_atom_of_its_element": {"Hf 5d": 0.32, "C 2p": 0.078, "P 3p": 0.15}}, "structure": {"cell": {"a": 3.378, "c": 17.291}, "sites": [["Hf", "2a", 0, 0, 0], ["Hf", "4f", "1/3", "2/3", 0.1477], ["C", "4f", "1/3", "2/3", 0.5786], ["P", "2b", 0, 0, 0.25]], "relaxed_in": "r²SCAN", "starting_structure": "a calculated one from the Open Quantum Materials Database"}, "ground_state": {"method": "r²SCAN", "program": "our DFT code", "energy_above_hull_meV_per_atom": 1, "magnetic_order": "none"}, "notes_on_the_results": {"notes": ["Part of Hf 5d lies far down, among the s bands, which pull its lower mark down to −10.1 eV, and can pull its centre too, which comes out at −3.90 eV, so neither is given as a value.", "Within 1.5 eV of the Fermi level the density of states, per eV and atom and averaged over about 0.1 eV, is highest (0.54) at +1.45 eV. Within 1.5 eV of the Fermi level it is lowest (0.13) at +0.80 eV."]}, "run_times": {"this_property": ["Our DFT code, r²SCAN single point with density of states (12 atoms, 432 k-points, 1,936-point k-mesh for the density of states): 33 s on 16 vCPUs (AMD EPYC)."]}}